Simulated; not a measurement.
{"formula": "Ni3Pd2AuSe8", "space_group": "R3m", "property": "plasma frequency and Fermi velocity", "method": {"name": "r²SCAN", "program": "The DFT code and BoltzTraP2 26.3.1", "known_error": "In our tests on 28 metals, its plasma frequencies missed the measured ones by 13% in the median and were mostly too high, most of all in the magnets Fe and FeSn, at 1.7 and 2.6 times the measured."}, "notes": ["BoltzTraP2 interpolated the bands from 85 irreducible k-points. The sums over the Fermi surface are at 300 K, without spin–orbit coupling. The plasma frequency is Drude's, unscreened. All electrons are taken to have one mean free path λ, which isn't calculated. Correlations that make electrons heavier are left out.", "These are the figures of the magnetic order that is given, and can change much with that order.", "The remaining notes are on the crystal's structure and ground state.", "Without a U, r²SCAN can turn an insulating sulfide or selenide with moments into a metal, as r²SCAN did GaV₄S₈ in our tests, though most such metals had no gap in HSE06 either."], "caution": "The crystal's structure or ground state is in some doubt; see the notes after the results.", "values": {"plasma_frequency_eV": 2.73, "rms_fermi_velocity_1e5_m_per_s": 3.63, "resistivity_times_mean_free_path_1e-16_ohm_m2": 25.4, "lowest_plasma_frequency_eV": 2.72, "highest_plasma_frequency_eV": 2.74, "resistivity_times_mean_free_path_along_best_axis_1e-16_ohm_m2": 25.2, "resistivity_times_mean_free_path_along_worst_axis_1e-16_ohm_m2": 25.7, "spin_polarisation_of_current_percent": 33}, "structure": {"cell": {"a": 7.225, "c": 18.318}, "sites": [["Ni", "9b", 0.1652, 0.8348, 0], ["Pd", "3a", 0, 0, 0.166], ["Pd", "3a", 0, 0, 0.7955], ["Au", "3a", 0, 0, 0.5345], ["Se", "3a", 0, 0, 0.3988], ["Se", "3a", 0, 0, 0.9311], ["Se", "9b", 0.1494, 0.8506, 0.2585], ["Se", "9b", 0.1813, 0.8187, 0.7421]], "relaxed_in": "r²SCAN", "starting_structure": "a calculated one from the Alexandria database"}, "ground_state": {"method": "r²SCAN", "program": "dft", "energy_above_hull_meV_per_atom": 34, "magnetic_order": "ferromagnetic", "kind_of_order_is_decided_in_this_method": false}, "notes_on_the_results": {"notes": ["The plasma frequency is 2.72 eV in the ab plane and 2.74 along c, with a root mean square of 2.73.", "The resistivity times λ is 25.2 × 10⁻¹⁶ Ω m² in the ab plane and 25.7 along c, with a harmonic mean of 25.4.", "The mean plasma frequency is 2.23 eV for the majority spin and 1.57 eV for the minority spin, which add in squares. In these sums the two spins have 0.29 and 0.14 states per eV and atom, with root-mean-square velocities of 3.60 and 3.69 × 10⁵ m/s. With one relaxation time, the current's spin polarisation is 33%, in favour of the majority spin.", "The remaining notes are on the crystal's structure and ground state.", "The magnetic order is undecided, since the lowest states are too close to rank with confidence. DFT often gives a metal weak moments that the real one lacks, so this one's may not be real."]}, "run_times": {"this_property": ["r²SCAN single point with band energies, 3 runs (14 atoms, 7×7×7 k-mesh, spin-polarised): from 38 s (bands at 40 k-points) to 2.7 min (bands at 320 k-points) on 16 vCPUs (Intel Xeon), summing to 4.4 min.", "BoltzTraP2, band interpolation and Boltzmann transport, 2 runs (14 atoms): 3 s (15 bands, 40 irreducible k-points) and 3 s (16 bands, 85 irreducible k-points) on 4 vCPUs (AMD EPYC).", "Together these used 71 vCPU-minutes."]}}